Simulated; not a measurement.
{"material": "amorphous InGaZnO₄", "defect": "interstitial Cl", "method": "These results are calculated by density functional theory, in the hybrid HSE06 unless a key names another functional. The film is modelled by 6 periodic cells, with no surface, which were chosen from 8 for a low energy and a wide gap. First the learned potential PET-MAD-S 1.6 quenched them from the melt at about 60 K/ps, with springs to keep hot anions from pairing. r²SCAN then aged each by keeping whichever of over 100 local disturbances lowered it, and r²SCAN+rVV10 relaxed it to zero stress. Plain r²SCAN then relaxed its atoms once more. Each site is a random hollow of a cell. The film only relaxes about the defect, and isn't melted or annealed with it, so an impurity that was there during growth may be bonded otherwise. The search can move the defect by a bond or more, and to another place at each charge. Our plane-wave PAW DFT code relaxed each charge at fixed volume and spin, first in r²SCAN (500 eV) from distorted starts and from the neighbouring charges' structures, and then in HSE06 (450 eV) from the best of those, at the k-point (¼, ¼, ¼), with Γ too for the band edges. Spin–orbit coupling and zero-point motion are left out. Charged cells have Kumagai and Oba's correction, and vertical levels that of Gake et al., both in our own code, with the film's dielectric constants from perturbation theory in r²SCAN, at Γ in one to three of its cells.", "known_error": "In our tests, mostly on vacancies, H and main-group guests in oxides and nitrides, a site's thermodynamic level in HSE06 moved by 0.05 eV in VASP at the same structures (root mean square), by 0.2 in a cell four times as large, and by 0.2 with 60% more starts, which moved a mean of six sites by 0.1. Most hardly moved, and a few by 1 eV or more. Those starts moved HSE06's vertical levels by 0.4 eV, and formation energies in both HSE06 and r²SCAN by 0.2, apart from two sites in Si₃N₄. Where we compared them, HSE06's gaps of such cells lay from about 1.5 eV under measured ones (SiO₂ and AlN) to about 1 over (Nb₂O₅), so whether a level near an edge is in a real film's gap isn't settled.", "check_against_measurements": "In HSE06, eleven vertical levels in amorphous oxides were 0.9 eV from measured absorption, photoemission and detrapping energies (root mean square), which misses our bar of 0.6, though an absorption also has the attraction that these leave out. The error in a change was 1.2 eV, against 2.1 for predicting none. HSE06's thermodynamic levels in two silicate glasses failed against redox potentials in melts: under 80% of pairs were in order, and changes were worse than predicting none. A melt compensates each charge and these cells don't, and the errors follow the defect's charge, by about 1 eV for each unit.", "definitions": "A level is the Fermi level at which two relaxed charges are equal in energy, whatever barrier lies between them. A vertical level keeps the atoms of its first charge, and has no attraction between electron and hole. Each method's edges are its own highest filled and lowest empty levels of the same cell with nothing added. They can be tail states, and they and the film's own traps can lie on the miscoordinated atoms that a fast quench leaves. U is the level at which a charge gains an electron less that at which it loses one. It is given only at sites where every carrier is on or beside the defect, so its mean needn't be the difference of the mean levels. A carrier counts as spread if under about half of it lies in a sphere of 15 atoms' volume. So small a cell can't hold a shallow, hydrogen-like state. A state with no unpaired electron is spin-restricted. Each method has its own state of each charge, which is the lowest that it found, except that one with a spread carrier has to be 0.7 eV lower to count, and one with a carrier trapped elsewhere 0.5 eV. Charges that weren't tried can be lower, as the film itself can trap further carriers. A bond is any contact within 0.45 Å of the covalent radii's sum that no third atom bridges at over 80°. Formation energies have the Fermi level at the method's own valence edge, and exchange atoms with Cl₂ molecules. They leave out what the glass itself gained, where undoing the defect shows a gain. An atom's spin or share is that in its Voronoi cell.", "charges_tried": ["+1", "0", "−1"], "site": "6 of 6", "place_angstrom": [4.9, 3.57, 0.18], "the_host_cells_atoms_by_number_of_bonds_in_r2scan": {"Ga": {"4": 10, "5": 4, "6": 1}, "In": {"5": 8, "6": 7}, "O": {"3": 29, "4": 31}, "Zn": {"3": 1, "4": 10, "5": 4}}, "structure_before_relaxing_made_from_the_r2scan_host": {"lattice_angstrom": [[10.852, 0.009, 0.116], [0.005, 11.096, 0.023], [0.115, 0.02, 10.898]], "positions_angstrom": {"Ga1": [1.98, 8.16, 0.97], "Ga2": [5.51, 4.21, 3.62], "Ga3": [10.78, 1.68, 2.45], "Ga4": [3.16, 4.22, 8.77], "Ga5": [2.85, 0.72, 4.8], "Ga6": [7.01, 8.14, 6.9], "Ga7": [9.15, 3.21, 10.74], "Ga8": [-0.01, 5.17, 2.72], "Ga9": [3.76, 7.09, 9.47], "Ga10": [5.55, 5.18, 7.57], "Ga11": [4.86, 7.73, 2.02], "Ga12": [4.9, 6.99, 5.09], "Ga13": [1.64, 10.48, 9.37], "Ga14": [3.97, 1.52, 7.95], "Ga15": [0.06, 2.41, 5.04], "In16": [0.74, 5.44, 10.12], "In17": [9.33, 0.13, 10.84], "In18": [3.83, 9.48, 6.91], "In19": [6.89, 8.58, 10.39], "In20": [1.81, 6.89, 6.87], "In21": [9.7, 8.4, 8.48], "In22": [9.42, 7.43, 0.89], "In23": [0.25, 2.29, 8.01], "In24": [10.63, 9.72, 3.07], "In25": [7.03, 9.74, 2.78], "In26": [8.84, 0.07, 5.67], "In27": [7.78, 1.88, 2.81], "In28": [2.65, 11.22, 1.82], "In29": [6.36, 1.34, 10.68], "In30": [6.59, 5.05, 0.94], "O31": [7.24, 0.03, 4.24], "O32": [2.4, 2.44, 8.46], "O33": [6.36, 2.83, 1.26], "O34": [9.89, 6.07, 4.13], "O35": [5.69, 9.21, 1.35], "O36": [6.45, 10.56, 9.72], "O37": [4.61, 5.48, 9.2], "O38": [4.25, 0.77, 0.54], "O39": [7.52, 0.29, 1.38], "O40": [4.84, 8.38, 10.06], "O41": [3.23, 7.75, 5.34], "O42": [2.32, 6.85, 10.66], "O43": [8.4, 1.73, 9.76], "O44": [2.53, 4.11, 10.57], "O45": [-0.14, 0.96, 6.41], "O46": [4.26, 1.05, 6.19], "O47": [8.71, 8.5, 2.8], "O48": [10.74, 3.49, 9.83], "O49": [7.59, 7.55, 8.59], "O50": [2.96, 8.03, 8.11], "O51": [9.97, 6.67, 9.68], "O52": [7.92, 4.44, 10.33], "O53": [2.38, 10.36, 5.8], "O54": [7.41, 1.24, 6.77], "O55": [4.79, 6.08, 1.21], "O56": [9.07, 9.21, 10.45], "O57": [1.63, 5.49, 5.31], "O58": [1.62, 2.02, 1.53], "O59": [10.26, 9.62, 5.09], "O60": [10.41, 0.04, 1.59], "O61": [4.02, 0.57, 3.37], "O62": [1.85, 5.41, 2.53], "O63": [0.33, 8.14, 1.71], "O64": [2.05, 2.44, 4.96], "O65": [2.31, 9.88, 11.06], "O66": [9.35, 2.55, 1.52], "O67": [4.03, 3.65, 2.54], "O68": [5.84, 9.59, 6.77], "O69": [3.09, 8.12, 2.42], "O70": [3.36, 10.88, 8.65], "O71": [6.24, 2.58, 4.07], "O72": [5.53, 6.85, 6.8], "O73": [7.85, 7.39, 5.49], "O74": [10.42, 3.55, 6.54], "O75": [10.58, 7.14, 6.85], "O76": [5.79, 7.75, 3.66], "O77": [4.19, 3.95, 7.16], "O78": [1.3, 11.23, 3.43], "O79": [8.48, 9.68, 7.24], "O80": [10.24, 5.44, 1.14], "O81": [9.61, 1.44, 4.08], "O82": [7.25, 4.56, 7.67], "O83": [7.41, 6.98, 0.69], "O84": [0.5, 0.83, 9.68], "O85": [4.46, 5.23, 4.71], "O86": [0.61, 9.52, 8.22], "O87": [7.01, 5.08, 3.0], "O88": [1.76, 5.32, 8.25], "O89": [5.48, 2.07, 8.86], "O90": [0.21, 3.41, 3.37], "Zn91": [6.93, 10.81, 7.91], "Zn92": [4.45, 10.25, 10.31], "Zn93": [3.23, 5.01, 1.14], "Zn94": [7.74, 6.73, 3.68], "Zn95": [10.51, 5.32, 5.87], "Zn96": [1.59, 2.38, 10.54], "Zn97": [7.19, 2.69, 8.01], "Zn98": [9.67, 7.8, 5.23], "Zn99": [2.2, 3.36, 3.05], "Zn100": [2.99, 4.13, 5.66], "Zn101": [5.96, 1.13, 5.34], "Zn102": [0.63, 10.22, 6.4], "Zn103": [4.82, 1.91, 2.2], "Zn104": [8.26, 5.74, 8.96], "Zn105": [2.43, 6.71, 3.83], "Cl106": [4.9, 3.57, 0.18]}}, "gap_in_hse06_ev": 2.77, "gap_in_r2scan_ev": 1.54, "levels": [{"charges": "+1/0", "above_valence_edge_in_hse06_ev": 2.08, "below_conduction_edge_in_hse06_ev": 0.69, "above_valence_edge_in_r2scan_ev": 0.87, "notes_on_hse06": ["Here the spin changes on the atoms beside the Cl, and hardly on the Cl itself."]}, {"charges": "0/−1", "above_valence_edge_in_hse06_ev": 1.05, "below_conduction_edge_in_hse06_ev": 1.71, "above_valence_edge_in_r2scan_ev": 0.32, "notes_on_hse06": ["Here the spin changes on the atoms beside the Cl, and hardly on the Cl itself."]}, {"charges": "+1/−1", "above_valence_edge_in_hse06_ev": 1.57, "below_conduction_edge_in_hse06_ev": 1.2, "above_valence_edge_in_r2scan_ev": 0.59}], "vertical_levels": [{"from_charge": "0", "to_charge": "−1", "above_valence_edge_in_hse06_ev": 2.71, "below_conduction_edge_in_hse06_ev": 0.06}], "u_by_charge_in_hse06_ev": {"0": -1.03}, "states_in_hse06": [{"charge": "+1", "unpaired_electrons": 0, "carriers": "on or beside the defect", "lowest_of_the_charges_tried_at_fermi_levels": "below 1.57 eV", "formation_energy_in_hse06_ev": -0.42, "formation_energy_in_r2scan_ev": 0.24, "correction_included_in_hse06_ev": 0.31, "bonds_of_the_added_Cl": "O at 1.65, In at 2.61 Å", "new_bonds_between_anions": ["O89–Cl106 at 1.65 Å"], "unpaired_electrons_tried_in_either_method": [0, 2], "starts": {"HSE06": 1, "r²SCAN": 26}, "largest_force_ev_per_angstrom": 0.036, "relaxed_positions_of_atoms_that_moved_over_0.15_angstrom": {"Ga2": [5.82, 4.2, 4.07], "Ga3": [10.74, 1.81, 2.39], "Ga4": [3.02, 4.27, 8.62], "Ga5": [2.82, 0.52, 4.66], "Ga6": [7.02, 8.4, 6.97], "Ga9": [3.73, 7.21, 9.29], "Ga10": [5.5, 5.33, 7.25], "Ga12": [4.98, 7.15, 5.12], "Ga14": [3.65, 1.67, 7.62], "In16": [0.63, 5.44, 10.01], "In17": [9.44, 0.02, 10.94], "In18": [3.93, 9.58, 7.01], "In20": [1.87, 6.84, 6.7], "In23": [0.04, 2.21, 8.06], "In27": [7.85, 1.83, 3.04], "In29": [6.5, 1.16, 11.11], "In30": [6.63, 5.04, 1.13], "O32": [2.15, 2.47, 8.37], "O33": [6.34, 2.77, 1.68], "O37": [4.45, 5.59, 8.83], "O39": [7.66, 0.22, 1.61], "O41": [3.19, 7.55, 5.14], "O43": [8.42, 1.56, 10.04], "O46": [4.19, 1.05, 6.0], "O50": [2.86, 8.11, 7.96], "O52": [7.77, 4.4, 10.39], "O53": [2.45, 10.2, 5.79], "O54": [7.65, 1.34, 6.8], "O57": [1.72, 5.26, 5.27], "O64": [1.95, 2.23, 4.9], "O66": [9.26, 2.67, 1.61], "O67": [4.12, 3.58, 3.53], "O68": [5.91, 9.95, 6.87], "O69": [3.08, 8.02, 2.26], "O70": [3.24, 10.98, 8.55], "O71": [6.85, 2.8, 4.69], "O72": [5.43, 7.29, 6.89], "O73": [7.79, 7.66, 5.48], "O74": [10.04, 3.47, 6.44], "O77": [4.08, 3.68, 7.16], "O78": [1.53, 10.91, 3.36], "O81": [9.72, 1.33, 4.07], "O82": [7.25, 4.81, 7.41], "O85": [5.1, 5.29, 5.35], "O87": [7.06, 5.15, 3.13], "O88": [1.62, 5.36, 8.15], "O89": [5.27, 1.57, 8.57], "Zn91": [7.08, 11.13, 8.12], "Zn92": [4.46, 10.42, 10.11], "Zn93": [3.05, 5.34, 0.86], "Zn97": [7.9, 3.24, 6.51], "Zn100": [3.11, 3.88, 5.47], "Zn101": [6.03, 1.0, 5.56], "Zn103": [4.71, 2.05, 2.42], "Zn104": [8.1, 5.74, 8.98], "Zn105": [2.43, 6.64, 3.67], "Cl106": [5.76, 2.9, -1.61]}}, {"charge": "0", "unpaired_electrons": 1, "carriers": "on or beside the defect", "formation_energy_in_hse06_ev": 1.66, "formation_energy_in_r2scan_ev": 1.1, "bonds_of_the_added_Cl": "In at 2.64, In at 2.66 Å", "atoms_with_most_spin": [{"atom": "O89", "spin": 0.82, "from_the_added_atom_angstrom": 2.7, "bonds": "Ga at 1.90, Zn at 2.29, In at 2.40 Å"}], "other_minima": [{"uncorrected_energy_over_this_in_hse06_ev": 0.12, "unpaired_electrons": 1}, {"uncorrected_energy_over_this_in_hse06_ev": 0.35, "unpaired_electrons": 1, "carriers": "some trapped elsewhere in the film"}], "unpaired_electrons_tried_in_either_method": [1], "starts": {"HSE06": 3, "r²SCAN": 23}, "largest_force_ev_per_angstrom": 0.034, "relaxed_positions_of_atoms_that_moved_over_0.15_angstrom": {"Ga1": [1.9, 8.27, 0.79], "Ga2": [5.89, 4.23, 4.1], "Ga4": [3.01, 4.25, 8.69], "Ga5": [2.89, 0.49, 4.74], "Ga6": [7.02, 8.54, 6.92], "Ga9": [3.68, 7.28, 9.27], "Ga10": [5.48, 5.02, 7.32], "Ga11": [4.77, 7.87, 2.0], "Ga12": [4.91, 7.19, 5.14], "Ga14": [3.85, 1.61, 7.8], "In16": [0.57, 5.41, 10.02], "In18": [4.06, 9.53, 7.13], "In20": [1.89, 6.77, 6.75], "In23": [0.13, 2.2, 8.04], "In26": [8.96, -0.03, 5.7], "In27": [7.91, 1.86, 3.03], "In28": [2.88, 10.9, 1.86], "In29": [6.4, 1.38, 10.97], "In30": [6.5, 5.07, 1.08], "O33": [6.38, 2.77, 1.85], "O34": [10.2, 6.05, 4.2], "O36": [6.51, 10.66, 9.84], "O37": [4.34, 5.71, 8.63], "O39": [7.59, 0.32, 1.53], "O40": [4.81, 8.54, 9.82], "O41": [3.08, 7.39, 5.04], "O43": [8.34, 1.62, 10.0], "O44": [2.29, 4.19, 10.5], "O46": [4.22, 1.24, 6.04], "O48": [10.57, 3.49, 9.72], "O50": [2.74, 8.15, 7.98], "O52": [7.9, 4.48, 10.5], "O53": [2.61, 10.14, 5.83], "O54": [7.78, 1.35, 6.77], "O55": [4.67, 6.13, 1.42], "O57": [1.83, 5.01, 5.46], "O58": [1.73, 1.93, 1.57], "O61": [4.19, 0.43, 3.41], "O62": [1.88, 5.19, 2.42], "O64": [1.97, 2.16, 4.86], "O65": [2.24, 9.95, 10.9], "O67": [4.17, 3.56, 3.66], "O68": [5.99, 10.22, 6.87], "O69": [3.11, 8.63, 2.11], "O71": [6.98, 2.89, 4.72], "O72": [5.29, 7.75, 6.8], "O73": [7.79, 7.66, 5.49], "O74": [10.09, 3.42, 6.44], "O76": [5.67, 7.93, 3.65], "O77": [4.19, 3.6, 7.28], "O78": [1.52, 10.93, 3.41], "O81": [9.76, 1.27, 4.06], "O82": [7.24, 4.7, 7.56], "O85": [5.26, 5.37, 5.46], "O86": [0.48, 9.61, 8.19], "O87": [7.0, 5.28, 3.09], "O88": [1.59, 5.3, 8.18], "O89": [5.48, 1.57, 8.77], "Zn91": [7.2, 11.28, 8.19], "Zn92": [4.47, 10.43, 10.18], "Zn93": [3.07, 5.32, 0.84], "Zn94": [7.57, 7.0, 3.69], "Zn95": [10.68, 5.17, 5.91], "Zn97": [7.96, 3.24, 6.51], "Zn100": [3.23, 3.57, 5.55], "Zn101": [6.07, 0.86, 5.64], "Zn102": [0.8, 10.1, 6.35], "Zn103": [4.77, 1.98, 2.53], "Zn104": [8.06, 5.77, 9.07], "Zn105": [2.39, 6.11, 3.92], "Cl106": [4.95, 3.59, -0.46]}}, {"charge": "−1", "unpaired_electrons": 0, "lowest_of_the_charges_tried_at_fermi_levels": "above 1.57 eV", "formation_energy_in_hse06_ev": 2.72, "formation_energy_in_r2scan_ev": 1.42, "correction_included_in_hse06_ev": -0.06, "bonds_of_the_added_Cl": "In at 2.53, In at 2.65 Å", "other_minima": [{"uncorrected_energy_over_this_in_hse06_ev": 0.09, "unpaired_electrons": 0}], "unpaired_electrons_tried_in_either_method": [0], "starts": {"HSE06": 2, "r²SCAN": 18}, "largest_force_ev_per_angstrom": 0.019, "relaxed_positions_of_atoms_that_moved_over_0.15_angstrom": {"Ga1": [1.87, 8.36, 0.78], "Ga2": [5.88, 4.11, 3.93], "Ga3": [10.91, 1.55, 2.46], "Ga7": [9.18, 3.26, 10.94], "Ga8": [-0.02, 4.91, 2.63], "Ga9": [3.8, 7.36, 9.27], "Ga10": [5.5, 5.24, 7.26], "Ga11": [4.72, 7.96, 2.09], "Ga13": [1.41, 10.5, 9.23], "Ga14": [3.89, 1.67, 7.88], "Ga15": [0.13, 2.23, 5.11], "In17": [9.2, 0.03, 10.76], "In18": [3.94, 9.72, 6.99], "In23": [0.11, 2.2, 8.08], "In25": [7.02, 9.98, 2.71], "In26": [8.91, -0.08, 5.74], "In27": [7.96, 1.96, 3.07], "In28": [2.81, 10.97, 1.85], "In30": [6.53, 5.15, 1.16], "O32": [2.27, 2.46, 8.58], "O33": [6.34, 3.09, 2.24], "O34": [10.54, 6.07, 4.16], "O36": [7.21, 10.59, 9.93], "O37": [4.43, 5.71, 8.81], "O38": [4.36, 0.72, 0.66], "O39": [7.36, 0.6, 1.54], "O40": [4.84, 8.75, 9.77], "O41": [2.98, 7.41, 5.03], "O42": [2.4, 7.02, 10.55], "O43": [8.39, 1.84, 10.07], "O44": [2.39, 4.29, 10.54], "O45": [-0.09, 0.84, 6.5], "O50": [2.95, 8.14, 7.87], "O52": [7.96, 4.54, 10.62], "O53": [2.51, 10.14, 5.6], "O54": [7.68, 1.27, 6.84], "O55": [4.7, 6.26, 1.39], "O56": [9.34, 9.09, 10.47], "O57": [1.82, 5.05, 5.54], "O58": [1.72, 1.95, 1.45], "O60": [10.12, 0.06, 1.63], "O62": [1.89, 5.23, 2.38], "O64": [2.0, 2.16, 5.24], "O65": [2.16, 10.04, 10.87], "O66": [9.48, 2.76, 1.76], "O67": [4.08, 3.38, 3.62], "O68": [5.94, 9.81, 6.85], "O69": [3.07, 8.77, 2.1], "O70": [3.02, 10.99, 8.45], "O71": [6.96, 2.88, 4.84], "O72": [5.45, 7.15, 6.79], "O74": [10.08, 3.39, 6.51], "O75": [10.64, 6.97, 6.82], "O76": [5.56, 7.94, 3.75], "O77": [4.22, 3.6, 7.35], "O78": [1.26, 11.2, 3.26], "O81": [9.71, 1.32, 4.16], "O82": [7.22, 4.69, 7.58], "O84": [0.24, 0.77, 9.64], "O85": [5.03, 5.13, 5.32], "O86": [0.55, 9.41, 8.08], "O87": [7.0, 5.39, 3.17], "O89": [5.31, 1.03, 8.87], "O90": [0.41, 3.27, 3.45], "Zn91": [6.93, 11.04, 8.08], "Zn92": [4.3, 10.61, 10.01], "Zn93": [3.1, 5.46, 0.86], "Zn94": [7.45, 7.16, 3.68], "Zn95": [10.71, 5.13, 5.98], "Zn97": [7.92, 3.19, 6.62], "Zn98": [9.74, 7.64, 5.22], "Zn99": [2.33, 3.3, 2.84], "Zn100": [3.27, 3.74, 5.53], "Zn101": [6.12, 1.12, 5.54], "Zn102": [0.77, 10.11, 6.29], "Zn104": [8.08, 5.69, 9.08], "Zn105": [1.93, 6.26, 3.97], "Cl106": [5.03, 3.53, -0.3]}}]}